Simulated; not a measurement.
{"formula": "C16H18Cu3N2O18P4", "space_group": "P-1", "property": "band gap and magnetic moments under pressure", "method": {"name": "r²SCAN+rVV10, from cells of slightly less and more volume with the shape and atoms relaxed, at 0 K", "program": "dft", "known_error": "In our tests of r²SCAN on nine mostly stiff crystals without moments, the gap's dE/d ln V was on average 1.0 eV from the measured one and its dE/dP 7 meV per GPa, though a soft crystal's error per GPa can be many times that, and those tests say nothing of a magnet's slopes."}, "notes": ["Its molecules, chains or layers are only weakly bound to one another, so the modulus, and any slope per GPa, is rough.", "The remaining notes are on the crystal's structure and ground state.", "r²SCAN binds monovalent Cu in oxides too weakly against divalent Cu and the metal, by about 0.1 eV for each Cu atom in our test against measurement. So it makes Cu₂O unstable against CuO and Cu, though the real one is stable.", "Without a U, the gap in r²SCAN+rVV10 of a compound with moments on an open d shell can be several times too narrow.", "r²SCAN+rVV10 can choose the wrong magnetic order, or give one to a crystal that really has none."], "caution": "Some of these results are doubtful; see the notes after them.", "structure": {"cell": {"a": 8.381, "b": 8.936, "c": 9.492, "alpha": 110.01, "beta": 101.42, "gamma": 108.92}, "sites": [["N", "2i", 0.3122, 0.542, 0.9875], ["H", "2i", 0.1334, 0.5157, 0.6103], ["H", "2i", 0.123, 0.3937, 0.0537], ["H", "2i", 0.1776, 0.6586, 0.2982], ["H", "2i", 0.2818, 0.4314, 0.8842], ["H", "2i", 0.1589, 0.9006, 0.4754], ["H", "2i", 0.3571, 0.9895, 0.9353], ["H", "2i", 0.4058, 0.9527, 0.3519], ["H", "2i", 0.4294, 0.878, 0.7859], ["H", "2i", 0.4963, 0.3074, 0.0739], ["Cu", "1a", 0, 0, 0], ["Cu", "2i", 0.2717, 0.25, 0.5262], ["C", "2i", 0.1998, 0.9131, 0.693], ["C", "2i", 0.2189, 0.5252, 0.085], ["C", "2i", 0.2517, 0.6723, 0.2187], ["C", "2i", 0.3817, 0.9804, 0.8247], ["C", "2i", 0.3804, 0.8349, 0.2492], ["C", "2i", 0.4383, 0.6962, 0.014], ["C", "2i", 0.4792, 0.4383, 0.4128], ["C", "2i", 0.4775, 0.8481, 0.1467], ["P", "2i", 0.0443, 0.7202, 0.7046], ["P", "2i", 0.1035, 0.0756, 0.7327], ["O", "2i", 0.0106, 0.7887, 0.8602], ["O", "2i", 0.0925, 0.0127, 0.38], ["O", "2i", 0.118, 0.3831, 0.4478], ["O", "2i", 0.1227, 0.1396, 0.9086], ["O", "2i", 0.1467, 0.6039, 0.7183], ["O", "2i", 0.2157, 0.234, 0.7103], ["O", "2i", 0.2249, 0.8627, 0.5433], ["O", "2i", 0.387, 0.2771, 0.3661], ["O", "2i", 0.4584, 0.4906, 0.67]], "relaxed_in": "r²SCAN+rVV10", "starting_structure": "a measured one from the Crystallography Open Database"}, "values": {"gap_slope_with_pressure_meV_per_GPa": 44.5, "gap_slope_with_log_volume_eV": -0.98, "least_direct_gap_slope_with_log_volume_eV": -0.98, "log_moment_slope_with_log_volume": -0.02, "hydrostatic_bulk_modulus_GPa": 22.1}, "ground_state": {"method": "r²SCAN+rVV10", "program": "dft", "energy_above_hull_meV_per_atom": 209, "band_gap_eV": 1.72, "magnetic_order": "antiferromagnetic"}, "notes_on_the_results": {"notes": ["With 2% less and more volume (steps of 0.02 in ln V), and the shape and atoms relaxed, in the same magnetic order, the pressure changes by +0.48 and −0.40 GPa, which is a bulk modulus of 22.1 GPa. Each 1% of volume changes a by 0.80%, b by 0.41% and c by −0.05%, and the angles too.", "The r²SCAN+rVV10 gap changes by +20 meV when squeezed and by −19 meV when stretched, so dE/d ln V is −0.98 eV and dE/dP is 44.5 meV per GPa.", "The gap stays direct, so the least direct gap has nearly the same slope.", "The integral of the spin density's size, which is 0.05 μB per atom, changes by +0.05% when squeezed and by −0.05% when stretched, so d ln m/d ln V is −0.02.", "A slope of under 1 eV in the volume is within the method's error, so even its sign is unsure."]}, "run_times": {"this_property": ["r²SCAN+rVV10 relaxation in a fixed cell, 9 runs (122 atoms, 40 k-points, spin-polarised): from 1.7 min (1 step) to 7.0 min (9 steps) on 16 vCPUs (AMD EPYC), summing to 39 min.", "r²SCAN+rVV10 single point with band energies, 3 runs (122 atoms, 40 k-points, bands at 42 k-points, spin-polarised): 2.1 to 3.1 min each on 16 vCPUs (AMD EPYC), summing to 7.9 min.", "Together these used 12 vCPU-hours."]}}